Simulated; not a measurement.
{"formula": "Sr2Pt3AuZn4", "space_group": "P-4m2", "property": "relaxed structure and formation energy", "method": {"name": "r²SCAN", "program": "our DFT code", "known_error": "On alloys and other crystals with few anions or none in our tests, it missed measured formation enthalpies by 0.05 eV per atom and volumes by 1.5% on average. Its competing phases and elements may have used any of our builds. Put on one zero, their energies agreed within 0.13 meV per atom in nine of ten, but about one magnetic run in fifty ended in another state."}, "notes": ["A learned potential took the relaxation's first steps, and DFT finished it. No distortion of lower symmetry was looked for, except any that an order of spins or orbitals brings, so the crystal may be unstable against one.", "The values with spin–orbit coupling rest on a further run, with no atom moved. All the others leave it out. In our tests on six compounds, our DFT code and VASP differed by 0.01 eV per atom on average in the coupling's effect on the formation energy.", "The hull is built from a list of measured and predicted phases of these elements, in the same method. Most of those were relaxed by a learned potential and then loosely by DFT, which in a few left the potential's cell as it was.", "In our tests the cohesive energies of 22 transition metals missed by 0.4 eV per atom on average, and a compound carries its elements' errors in proportion.", "The states at the Fermi level are averaged over about 0.1 eV.", "A label such as Pt1 counts that element's sites, in the structure's order.", "The formation energy is relative to fcc Sr (ferromagnetic in r²SCAN, unlike the real metal; the moments lower that metal by about 8 meV per Sr atom), fcc Pt, fcc Au and hcp Zn.", "Our list of phases has no other structure of this formula, so none was compared."], "values": {"formation_energy_eV_per_atom": -0.701, "energy_above_hull_meV_per_atom": 23, "cohesive_energy_eV_per_atom": 3.7, "band_gap_eV": 0.0, "states_at_fermi_level_per_eV_per_atom": 0.33, "unenhanced_sommerfeld_coefficient_mJ_per_K2_per_mol_of_atoms": 0.79, "density_g_per_cm3": 10.17, "volume_Å3_per_atom": 19.9, "magnetic_order": "none", "formation_energy_with_spin_orbit_eV_per_atom": -0.675, "band_gap_with_spin_orbit_eV": 0.0, "states_at_fermi_level_with_spin_orbit_per_eV_per_atom": 0.36, "dimensions_of_bonding": 3, "is_polar": false, "nearest_neighbours_Å": {"Pt–Zn": 2.5, "Au–Zn": 2.58, "Sr–Zn": 3.34}, "neighbours": {"Sr": "8 Zn (4 at 3.34 and 4 at 3.38 Å), 6 Pt (4 at 3.36 and 2 at 3.39 Å) and 2 Au at 3.39 Å", "Pt1": "4 Zn at 2.58 Å, 4 Au at 3.11 Å and 4 Sr at 3.39 Å [distorted cuboctahedron]", "Pt2": "5 Zn (1 at 2.50 and 4 at 2.55 Å) and 4 Sr at 3.36 Å", "Au": "4 Zn at 2.58 Å, 4 Pt at 3.11 Å and 4 Sr at 3.39 Å [distorted cuboctahedron]", "Zn1 and Zn2": "4 Pt at 2.55 Å, 4 Zn at 3.11 Å and 4 Sr at 3.38 Å", "Zn3": "3 Pt (1 at 2.50 and 2 at 2.58 Å), 2 Au at 2.58 Å and 4 Sr at 3.34 Å"}, "lowest_mixture_of_other_formulas": [{"formula": "SrPt2Zn3", "space_group": "P6/mmm", "share_of_atoms": 0.72, "formation_energy_eV_per_atom": -0.689, "structure_is_by_analogy": true}, {"formula": "SrPt3Zn2", "space_group": "P6/mmm", "share_of_atoms": 0.12, "formation_energy_eV_per_atom": -0.828, "structure_is_from": "Alexandria"}, {"formula": "SrAu2", "space_group": "Imma", "share_of_atoms": 0.09, "formation_energy_eV_per_atom": -0.793, "structure_is_from": "the Materials Project"}, {"formula": "Sr3Au4", "space_group": "Immm", "share_of_atoms": 0.07, "formation_energy_eV_per_atom": -0.812, "structure_is_by_analogy": true}], "energy_above_that_mixture_meV_per_atom": 23}, "structure": {"cell": {"a": 4.397, "c": 10.297}, "sites": [["Sr", "2g", 0, 0.5, 0.2503], ["Pt", "1a", 0, 0, 0], ["Pt", "2g", 0, 0.5, 0.6264], ["Au", "1b", 0.5, 0.5, 0], ["Zn", "1c", 0.5, 0.5, 0.5], ["Zn", "1d", 0, 0, 0.5], ["Zn", "2g", 0, 0.5, 0.869]], "relaxed_in": "r²SCAN", "before_relaxation": {"source": "a calculated one from the Alexandria database", "space_group": "P-4m2", "cell": {"a": 4.477, "c": 10.283}, "sites": [["Sr", "2g", 0, 0.5, 0.2486], ["Pt", "1a", 0, 0, 0], ["Pt", "2g", 0, 0.5, 0.6258], ["Au", "1b", 0.5, 0.5, 0], ["Zn", "1c", 0.5, 0.5, 0.5], ["Zn", "1d", 0, 0, 0.5], ["Zn", "2g", 0, 0.5, 0.871]]}}, "notes_on_the_results": {"notes": ["No lower state came from starting with parallel spins."]}, "run_times": {"relaxation_and_ground_state": ["The learned potential PET-MAD, first guess at the structure, which DFT may not use (10 atoms): 12 s on 4 vCPUs (AMD EPYC).", "Our DFT code, r²SCAN single point, 5 runs (10 atoms): from 16 s (192 k-points, light settings) to 31 s (432 k-points) on 4 vCPUs (AMD EPYC), summing to 1.9 min.", "Our DFT code, r²SCAN relaxation (10 atoms, 196 k-points, 5 steps): 11 s on 16 vCPUs (AMD EPYC).", "Our DFT code, r²SCAN single point with band energies (10 atoms, 256 k-points, bands at 115 k-points): 14 s on 16 vCPUs (AMD EPYC).", "Our DFT code, r²SCAN single point with density of states (10 atoms, 147 k-points, 1,176-point k-mesh for the density of states): 14 s on 16 vCPUs (AMD EPYC).", "Our DFT code, r²SCAN+SOC single point with density of states (10 atoms, 147 k-points, 1,176-point k-mesh for the density of states): 50 s on 16 vCPUs (AMD EPYC).", "Together these used 32 vCPU-minutes."]}}